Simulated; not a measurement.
{"formula": "Ca2CuO3", "space_group": "Immm", "property": "sound speeds, the Debye temperature, and rough estimates of the thermal conductivity", "method": {"name": "Christoffel's equation for sound, starting from the crystal as relaxed in BLYP", "program": "dft", "run_in": "BLYP", "by_quantity": ["Debye temperature, longitudinal speed of sound, transverse speed of sound: BLYP, from the elastic constants"], "in_general": "The elastic constants, from strained cells in the ground state's own method, give the speeds and the Debye temperature. Cahill's model gives the conductivity of a glass, and Slack's formula a rough one for the crystal, with no scattering calculated and the anharmonicity guessed from Poisson's ratio. In our test on 51 measured crystals, with r²SCAN's elastic constants, Slack's was typically off by a factor of 2.6, either way. The ground state's own program gives the stresses. Our own scripts fit the elastic constants to them, and apply the published formulas."}, "values": {"longitudinal_sound_speed_of_a_polycrystal_in_km/s": 6.67, "shear_sound_speed_of_a_polycrystal_in_km/s": 3.71, "Debye_mean_of_the_sound_speeds_in_km/s": 4.02, "highest_sound_speed_in_any_direction_in_km/s": 8.15, "lowest_sound_speed_in_any_direction_in_km/s": 2.65, "acoustic_impedance_of_a_polycrystal_in_MRayl": 26.8, "Debye_temperature_from_the_elastic_constants_in_K": 507, "least_lattice_thermal_conductivity_at_300_K_by_Cahill's_model_in_W/(m_K)": 1.16, "lattice_thermal_conductivity_at_300_K_by_Slack's_formula_in_W/(m_K)": 11.8}, "structure": {"cell": {"a": 3.331, "b": 3.865, "c": 12.297}, "sites": [["Ca", "4i", 0, 0, 0.3503], ["Cu", "2a", 0, 0, 0], ["O", "2d", 0.5, 0, 0.5], ["O", "4i", 0, 0, 0.161]], "relaxed_in": "BLYP", "starting_structure": "a measured one from the Crystallography Open Database"}, "notes_on_the_results": {"notes": ["Sound, from the elastic constants by the DFT code's BLYP: in a polycrystal 6.67 km/s lengthwise and 3.71 in shear, from a bulk modulus of 105 GPa, a shear modulus of 55.4 GPa and a density of 4.02 g/cm³. Its acoustic impedance is 26.8 MRayl.", "The three waves' speeds in km/s are 6.44, 3.11 and 2.65 along a; 7.40, 4.93 and 2.65 along b; 7.53, 4.93 and 3.11 along c. Over all directions they range from 2.65 to 8.15.", "Debye temperature: 507 K, from a mean speed of 4.02 km/s, which is over the single crystal's directions and weights the slowest waves most.", "Cahill's model gives 1.16 W/(m K) at 300 K for the conductivity that its lattice would have as a glass, which is roughly the least that it could have.", "Slack's formula gives 12 W/(m K) at 300 K, for 6 atoms in the primitive cell and a Grüneisen parameter of 1.63, which is only guessed from Poisson's ratio, 0.28. No scattering of phonons was calculated."]}, "run_times": {"this_calculation": ["BLYP relaxation in a fixed cell for the elastic constants, 9 runs (12 atoms, 11×11×11 k-mesh, spin-polarised): from 55 s to 2.2 min (both of those: 5 steps) on 16 vCPUs (AMD EPYC), summing to 13 min."]}}